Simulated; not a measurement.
{"formula": "TiVMn2", "space_group": "Fm-3m", "property": "Bader charges", "method": {"name": "r²SCAN, with Bader's analysis of the density", "program": "our DFT code", "known_error": "In our tests on over 100 crystals, our DFT code's and VASP's mean charges of an element differed by 0.01 e in the median, and by about 0.3 e at most, in perchlorates, where our DFT code's match a calculation with all the electrons."}, "notes": ["A Bader charge is not an oxidation state: in a salt it's usually smaller, and in an alloy it also counts how the atoms share the space.", "Our own script averages the atoms' charges, and gives any maximum of the density on a bond between two like atoms of a non-metal or metalloid to those atoms.", "Electrons between the atoms, as in an electride, count as an atom's unless the density has a maximum there.", "The remaining notes are on the crystal's structure and ground state.", "r²SCAN can give a metal moments that are too large, or that the real one lacks, and can choose the wrong order."], "structure": {"cell": {"a": 5.932}, "sites": [["Ti", "4a", 0, 0, 0], ["V", "4b", 0.5, 0.5, 0.5], ["Mn", "8c", 0.25, 0.25, 0.25]], "relaxed_in": "r²SCAN", "starting_structure": "a calculated one from the Open Quantum Materials Database"}, "values": {"mean_charges_e": {"Ti": 1.14, "V": 0.6, "Mn": -0.87}, "mean_basin_volumes_Å3": {"Ti": 9.9, "V": 11.5, "Mn": 15.4}}, "ground_state": {"method": "r²SCAN", "program": "our DFT code", "energy_above_hull_meV_per_atom": 22, "magnetic_order": "ferrimagnetic"}, "notes_on_the_results": {"notes": ["The remaining notes are on the crystal's structure and ground state.", "Another structure of this formula, one from OQMD in space group P4/mmm, lies 17 meV per atom below the crystal."]}, "run_times": {"this_property": ["Our DFT code, r²SCAN single point with Bader charges (4 atoms, 16×16×16 k-mesh, spin-polarised): 35 s on 4 vCPUs (AMD EPYC)."]}}